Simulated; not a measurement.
{"formula": "SrNi4P2", "space_group": "Cmmm", "property": "optical response and colour of a metal", "method": {"name": "r²SCAN", "program": "dft", "known_error": "In our tests on 21 metals, its reflectance near 633 nm missed the measured one by 4 percentage points in the median, but by 19 to 28 in copper, TiN and AuAl₂, and in an earlier test by 38 in VN."}, "notes": ["The spectrum is that of independent particles, without local fields or spin–orbit coupling. The free electrons' damping isn't calculated, but taken as 0.1 eV. The transitions between bands are smeared by 0.1 eV, and their lifetimes, which would smooth peaks and dips, are left out.", "A reflectance is a flat surface's at normal incidence, and the colour is that of its mirror reflection in daylight. They and ε are means over polarisations. The film is free-standing and has that mean ε, and the sunlight is AM1.5G. The sphere is far smaller than the wavelength, and a value for a range is a mean over photon energy.", "The lowest plasmon is taken as the first energy at which ε₁ rises through zero with an ε₂ under 2, or under 5 if that zero is sharp. The strongest peak of energy loss can lie far higher. Over 8 eV ε₁ often grazes zero, so the plasmon can be many eV wide, and another zero could have counted. Its energy hasn't been tested against measurement."], "structure": {"cell": {"a": 3.897, "b": 13.765, "c": 3.894}, "sites": [["Sr", "2a", 0, 0, 0], ["Ni", "4i", 0, 0.3067, 0], ["Ni", "4j", 0, 0.1936, 0.5], ["P", "4j", 0, 0.3765, 0.5]], "relaxed_in": "r²SCAN", "starting_structure": "a calculated one from the Alexandria database"}, "values": {"unscreened_plasma_energy_of_free_electrons_eV": 4.03, "least_unscreened_plasma_energy_over_polarisations_eV": 3.54, "polarisation_of_plasmon_and_onset": "along a", "lowest_plasmon_eV": 15.85, "interband_onset_eV": null, "reflectance_percent": {"450 nm": 48, "550 nm": 52, "633 nm": 53, "650 nm": 54}, "permittivity_at_633_nm": {"ε1": -3.2, "ε2": 14}, "interband_ε2": {"0.5 eV": 51, "0.75 eV": 29, "1 eV": 25, "1.25 eV": 20, "1.5 eV": 17, "2 eV": 13, "3 eV": 6.6, "5 eV": 5.3}, "plasmonic_quality_−ε1/ε2_at_633_nm": 0.23, "colour_CIELAB": {"L*": 77, "a*": -2, "b*": 4, "C*": 5}, "sunlight_absorbed_by_an_opaque_piece_percent": 42, "daylight_through_a_10_nm_film_percent": 33, "width_of_hyperbolic_range_eV": 0.0, "absorption_of_a_small_sphere_in_water_um2_per_um3": {"400 to 700 nm": 26, "700 to 1350 nm": 7.4}, "mean_interband_ε2_from_800_to_2500_nm": 26}, "ground_state": {"method": "r²SCAN", "program": "dft", "energy_above_hull_meV_per_atom": 72, "magnetic_order": "none"}, "notes_on_the_results": {"notes": ["The free electrons' plasma energy is 4.03 eV (4.5 along a, 3.5 along b and 3.9 along c). The plasmon is given for light polarised along a, where the crystal conducts best. That polarisation's ε₁ first rises through zero at 3.93 eV, but with an ε₂ of 4.1 that is too damped to count as a plasmon. With such a loss a zero counts only if its width is under a fifth of its energy, and this one's width is 2.10 eV. The lowest zero that is sharp, or has little loss, is the plasmon at 15.85 eV.", "Up to 8 eV, the mean ε₂ of the transitions between bands has a local peak of 6.2 at 5.3 eV. For light polarised along a, the ε₂ of the transitions between bands is already over 1 at 0.3 eV, the lowest energy that is looked at, so no onset is given. A clear window, in which it stays under 1 just above the plasmon, is looked for only where the plasmon lies under 5 eV.", "At 633 nm, by axis, ε is −6.2 + 12i along a, −1.5 + 11i along b and −1.8 + 18i along c. Depending on the polarisation, it reflects 58% along a, 47% along b and 54% along c, a contrast of 12 points by the unrounded values.", "Between 0.5 and 5 eV, a small sphere of it in water absorbs with its most prominent peak at 3.60 eV, where its cross-section for each volume is 65 μm² per μm³ and ε is −2.3 + 3.5i for the polarisation that absorbs most. The sphere's plasmon needs ε₁ near −3.5 and a small ε₂.", "From 2.86 eV to 3.93 eV, ε₁ is negative for one polarisation and positive for another, and that is the widest of several such stretches. But to count as hyperbolic it has to be larger in size than ε₂ in both, and no such range is 0.05 eV wide. Within that stretch it comes nearest at 3.36 eV, where ε is −1.8 + 5.3i along a, 2.5 + 5.4i along b and −4.1 + 5.0i along c."]}, "run_times": {"this_property": ["r²SCAN single point with independent-particle optics (7 atoms, 576 k-points, 288-point k-mesh for the optics, 107 bands, k·p interpolation between the k-points): 2.1 min on 4 vCPUs (Intel Xeon)."]}}